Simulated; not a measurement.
{"formula": "Cd4PoSe3", "space_group": "Pmm2", "property": "refractive index and optical absorption", "method": {"name": "r²SCAN+rVV10 by independent particles, moved to HSE06's gap, without excitons, local fields, phonons or spin–orbit coupling", "program": "dft", "known_error": "In our test on PbTe, whose gap spin–orbit coupling nearly closes, this method falsely made it a solar cell of 28% efficiency."}, "notes": ["The onsets share the error of HSE06's gap. We have no test against measurement on compounds of Po or At, and in our tests on 56 of Tl, Pb or Bi, HSE06 without spin–orbit coupling missed the measured gap by 0.5 eV on average, and was usually too wide.", "The remaining notes are on the crystal's structure and ground state.", "Nearly all the compounds of Po from which the hull is built are copies of like elements' compounds, so a missing competing phase is likelier than usual.", "Without spin–orbit coupling, the gap in r²SCAN+rVV10 of a compound of Pb, Bi or Po can be far wider than the real one, as it is in PbTe and Bi₂Te₃.", "With spin–orbit coupling a gap in r²SCAN+rVV10 is usually too narrow, so it needn't be nearer the real one than the gap without."], "caution": "Some of these results are doubtful; see the notes after them.", "structure": {"cell": {"a": 4.418, "b": 8.854, "c": 6.231}, "sites": [["Cd", "1a", 0, 0, 0], ["Cd", "1b", 0, 0.5, 0.0537], ["Cd", "2h", 0.5, 0.2671, 0.5541], ["Po", "1c", 0.5, 0, 0.2926], ["Se", "1d", 0.5, 0.5, 0.2895], ["Se", "2g", 0, 0.2619, 0.7917]], "relaxed_in": "r²SCAN+rVV10", "starting_structure": "a guess, made by putting other elements into another crystal's structure, with its cell estimated from like compounds, by learned potentials and a fit to DFT's volumes"}, "values": {"refractive_index_at_long_wavelengths": 2.74, "electronic_permittivity": 7.51, "refractive_index_at_589_nm": 2.82, "refractive_index_at_589_nm_by_polarisation": {"along a": 2.8, "along b": 2.83, "along c": 2.84}, "birefringence_at_long_wavelengths": 0.111, "birefringence_at_589_nm": 0.039, "abbe_number": null, "onset_of_direct_absorption_at_1_per_μm_eV": 0.77, "onset_above_band_gap_eV": 0.16, "onset_of_direct_absorption_at_10_per_μm_eV": 2.55, "direct_absorption_at_589_nm_per_μm": 7.2, "efficiency_of_an_ideal_solar_cell_0.5_μm_thick_by_direct_absorption_percent": 17.2}, "ground_state": {"method": "r²SCAN+rVV10", "program": "dft", "energy_above_hull_meV_per_atom": 17, "magnetic_order": "none"}, "notes_on_the_results": {"notes": ["Spin–orbit coupling takes much of HSE06's gap, so this spectrum, which lacks it, may be far from the real one.", "Every transition is moved up by 0.38 eV, which makes the least direct gap 0.62 eV, as in HSE06. That is also its band gap, to within 0.02 eV.", "The transition across r²SCAN+rVV10's least direct gap, at Γ, is allowed: its Kane energy 2|p|²/m is 2.07 eV, as a mean over polarisations (6.2 along a, 0.00 along b and 0.00 along c).", "Some polarisation reaches 1 per μm at 0.63 eV, and at 1.11 eV all of them do, a spread of 0.48 eV. By axis, it is first reached at 0.63 eV along a, 1.05 eV along b and 1.11 eV along c.", "Up to 8 eV, the mean ε₂, smoothed by 0.1 eV, has a peak of 9.7 at 5.7 eV.", "Light of 589 nm lies above the direct gap, so the index there is the real part of a complex one, which we haven't tested and which can change fast with the wavelength. The mean index rises by 0.1035 from 656 to 486 nm, for an Abbe number of 17.6, which doesn't count, since the crystal absorbs at or near those wavelengths.", "Sunlight (AM1.5G) offers 61.8 mA/cm² above the band gap of 0.61 eV, of which a film 500 nm thick on a mirror, with no reflection at its front, absorbs 55.0. With only the radiative loss of a perfect absorber with that gap, a film's efficiency would be 17.2%. That is as uncertain as the absorption near the edge.", "The shift exceeds the gap that it corrects, so the strength of the absorption near the edge is uncertain. If p, d or f levels of Po form a band edge, spin–orbit coupling mixes them, which can shrink the spread between polarisations.", "Spin–orbit coupling, which is left out, narrows the least direct gap by 0.35 eV, and may move the onsets by as much. The absorption at 589 nm could then be much stronger. A solar cell's efficiency could be far from this one.", "Spin–orbit coupling may invert these bands, which would make this spectrum's edge false."]}, "run_times": {"this_property": ["HSE06 single point with band energies, 2 runs (8 atoms, 90 k-points): 71 s (bands at 4 k-points) and 1.9 min (bands at 7 k-points) on 16 vCPUs (Intel Xeon).", "r²SCAN+rVV10 single point with independent-particle optics, 2 runs (8 atoms, 140 k-points): 70 s (1 k-point for the optics, 12 empty bands) and 47 min (44 empty bands, k·p interpolation between the k-points) on 4 vCPUs (Intel Xeon).", "Together these used 4.0 vCPU-hours."]}}